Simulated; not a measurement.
{"formula": "Mn5Ge2", "space_group": "Ibam", "property": "thermal expansion", "method": {"name": "the quasi-harmonic approximation to first order (Grüneisen's relation), by finite displacements in r²SCAN", "program": "The DFT code for the forces and stresses, with our own scripts for the phonons and their sums", "known_error": "In our test of r²SCAN on 24 metals, mostly elements, which left out unsettled results, the mean coefficient near 300 K was typically 10% from the measured one, and nine in ten were within 27%."}, "notes": ["Wavevectors q are in the reciprocal axes of the conventional cell. After ≡ comes the shortest equivalent one.", "The remaining notes are on the crystal's structure and ground state.", "r²SCAN can give a metal moments that are too large, or that the real one lacks, and can choose the wrong order.", "r²SCAN's large moments on Mn made several metals' volumes over 5% too large in our tests."], "caution": "The crystal's structure or ground state is in some doubt; see the notes after the results.", "structure": {"cell": {"a": 6.263, "b": 12.102, "c": 5.381}, "sites": [["Mn", "4a", 0, 0, 0.25], ["Mn", "8g", 0, 0.2314, 0.25], ["Mn", "8j", 0.1833, 0.4038, 0], ["Ge", "8j", 0.2244, 0.6185, 0]], "relaxed_in": "r²SCAN", "starting_structure": "a calculated one from the Materials Project"}, "values": {"mean_linear_expansion_at_300_K_1e-6_per_K": null}, "ground_state": {"method": "r²SCAN", "program": "dft", "energy_above_hull_meV_per_atom": 0, "magnetic_order": "ferrimagnetic"}, "notes_on_the_results": {"notes": ["The expansion isn't settled, since at the wavevectors that were sampled some modes change so steeply with strain that by 300 K the terms which this first-order theory leaves out are large. The mode most at fault lies at 126 cm⁻¹, with 77% of its kinetic energy on Mn, and has a Grüneisen parameter of 4.4. Taken at face value it gives a mean linear coefficient of 63.3 × 10⁻⁶/K. The numbers that follow may be far off, and aren't counted as results. The phonons are frozen waves at 2 special wavevectors, in supercells of up to 28 atoms, with the crystal pulled and pushed by up to 0.8%. The wavevectors were chosen from the lattice alone, since none of the learned potentials could guide the choice.", "At 300 K the mean linear coefficient is 63.3 × 10⁻⁶/K: 13.0 along a, 47.1 along b and 130 along c. That is for the cell about which the crystal was pulled, since its energy at 0 K has no minimum near enough to be trusted. There the modes' mean Grüneisen parameter is 1.92, and the bulk modulus 26.9 GPa by Reuss's bound.", "The calculated modes' frequencies follow, in cm⁻¹ in the cell about which the crystal was pulled, with each one's Grüneisen parameter under an even pressure in brackets. At the zone-boundary point q = (0, 0, 1) ≡ (0, 1, 0), which stands for 50.0% of the zone: 61 (−0.57), 72 (0.85), 79 (0.62), 80 (1.06), 96 (−1.03), 97 (−0.13), 104 (0.51), 110 (0.66), 110 (0.98), 122 (0.59), 126 (1.53), 131 (1.94), 136 (−0.11), 137 (1.46), 141 (2.36), 147 (2.38), 158 (0.82), 160 (2.97), 161 (2.33), 163 (1.18), 164 (4.03), 167 (3.50), 171 (1.21), 176 (1.10), 182 (2.41), 183 (3.06), 189 (1.27), 200 (1.33), 207 (2.43), 209 (0.55), 210 (0.87), 211 (1.15), 214 (1.31), 227 (2.29), 240 (2.32), 244 (1.04), 252 (1.80), 254 (0.94), 263 (1.12), 270 (0.79), 2 × 273 (0.98). At q = (0, 1/2, 1/2), which stands for 50.0% of the zone: 2 × 73 (2.01), 2 × 86 (2.33), 2 × 90 (2.90), 2 × 110 (4.21), 2 × 122 (3.38), 2 × 126 (4.41), 2 × 138 (3.04), 2 × 145 (3.38), 2 × 149 (3.36), 2 × 161 (2.29), 2 × 165 (3.07), 2 × 171 (1.89), 2 × 173 (3.41), 2 × 177 (3.21), 2 × 188 (1.71), 2 × 207 (0.93), 2 × 223 (1.51), 2 × 225 (1.33), 2 × 243 (1.24), 2 × 250 (1.20), 2 × 260 (1.08).", "In DFT the crystal has no imaginary mode at the wavevectors that were calculated for these numbers, at the volume that it has at rest. The electrons are smeared by 0.25 eV, which can hide an instability that comes from states near the Fermi level. But in the learned potential PET-OMat, which relaxes the structure in place of DFT, the crystal has an imaginary mode of 63i cm⁻¹ at rest or under a slight strain. None of the distortions that DFT tried, which a separate search in learned potentials chose and which were frozen in with nothing relaxed, lowers its energy by as much as 0.3 meV per atom. If it has a very soft mode after all, so few wavevectors miss what that adds. In a metal the axes are much less sure than their mean. Left out are defects, melting and other changes of phase, and any anharmonicity beyond the modes' shift with strain. The spins are held in their order of 0 K at every temperature, so the change of volume as that order is lost, as in Invar, is left out too, as is their heat capacity. Heat's excitation of an ion's low-lying d or f levels isn't calculated, so where such levels are unequally filled the axes can be far off.", "A separate calculation of its harmonic spectrum, by frozen waves, found no imaginary mode at its own wavevectors.", "The remaining notes are on the crystal's structure and ground state.", "Learned potentials relaxed some other structures of this formula and put them higher, and DFT didn't calculate them, so one may still be lower."]}, "run_times": {"this_property": ["The learned potential PET-OMat, relaxation, and quasi-harmonic phonons in supercells (14-atom unit cell): 2.1 min on 4 vCPUs (Intel Xeon).", "The learned potential PET-OMat, search for soft phonons and shears in small supercells, with nothing relaxed (14-atom unit cell, 5 irreducible q-points): 23 s on 4 vCPUs (Intel Xeon).", "The learned potential PET-MAD, search for soft phonons and shears in small supercells, with nothing relaxed (14-atom unit cell, 5 irreducible q-points): 42 s on 4 vCPUs (Intel Xeon).", "r²SCAN single point, 137 runs (spin-polarised): from 11 s (14 atoms, 200 k-points) to 4.6 min (28 atoms, 80 k-points) on 16 vCPUs, summing to 4.4 h.", "Together these used 71 vCPU-hours."]}}